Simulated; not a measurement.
{"formula": "TiPtCuAu", "space_group": "I-4m2", "property": "relaxed structure and formation energy", "method": {"name": "r²SCAN", "program": "our DFT code", "known_error": "On alloys and other crystals with few anions or none in our tests, it missed measured formation enthalpies by 0.05 eV per atom and volumes by 1.5% on average. Its competing phases and elements may have used any of our builds. Put on one zero, their energies agreed within 0.13 meV per atom in nine of ten, but about one magnetic run in fifty ended in another state."}, "notes": ["A learned potential took the relaxation's first steps, and DFT finished it. No distortion of lower symmetry was looked for, except any that an order of spins or orbitals brings, so the crystal may be unstable against one.", "The hull is built from a list of measured and predicted phases of these elements, in the same method. Most of those were relaxed by a learned potential and then loosely by DFT, which in a few left the potential's cell as it was.", "In our tests the cohesive energies of 22 transition metals missed by 0.4 eV per atom on average, and a compound carries its elements' errors in proportion.", "The states at the Fermi level are averaged over about 0.1 eV.", "The formation energy is relative to ω-Ti (lower in r²SCAN than its usual form), fcc Pt, fcc Cu and fcc Au.", "Our list of phases has no other structure of this formula, so none was compared."], "values": {"formation_energy_eV_per_atom": -0.512, "energy_above_hull_meV_per_atom": 82, "cohesive_energy_eV_per_atom": 4.93, "band_gap_eV": 0.0, "states_at_fermi_level_per_eV_per_atom": 0.4, "unenhanced_sommerfeld_coefficient_mJ_per_K2_per_mol_of_atoms": 0.94, "density_g_per_cm3": 14.14, "volume_Å3_per_atom": 14.78, "magnetic_order": "none", "formation_energy_with_spin_orbit_eV_per_atom": -0.526, "band_gap_with_spin_orbit_eV": 0.0, "states_at_fermi_level_with_spin_orbit_per_eV_per_atom": null, "dimensions_of_bonding": 3, "is_polar": false, "nearest_neighbours_Å": {"Pt–Cu": 2.74, "Ti–Au": 2.74, "Ti–Pt": 2.74}, "neighbours": {"Ti": "4 Pt at 2.74 Å, 4 Au at 2.74 Å and 4 Cu at 2.78 Å [cuboctahedron]", "Pt": "4 Ti at 2.74 Å, 4 Cu at 2.74 Å and 4 Au at 2.78 Å [cuboctahedron]", "Cu": "4 Pt at 2.74 Å, 4 Au at 2.74 Å and 4 Ti at 2.78 Å [cuboctahedron]", "Au": "4 Ti at 2.74 Å, 4 Cu at 2.74 Å and 4 Pt at 2.78 Å [cuboctahedron]"}, "shortest_distances_of_other_pairs_Å": {"Ti–Ti": 3.93, "Pt–Pt": 3.93, "Cu–Cu": 3.93, "Au–Au": 3.93}, "lowest_mixture_of_other_formulas": [{"formula": "TiPt2Cu", "space_group": "I4/mmm", "share_of_atoms": 0.5, "formation_energy_eV_per_atom": -0.822, "structure_is_from": "Alexandria"}, {"formula": "TiAu2", "space_group": "Cmcm", "share_of_atoms": 0.375, "formation_energy_eV_per_atom": -0.489, "structure_is_from": "our own calculations"}, {"formula": "Cu", "share_of_atoms": 0.125}], "energy_above_that_mixture_meV_per_atom": 82}, "structure": {"cell": {"a": 3.929, "c": 7.66}, "sites": [["Ti", "2a", 0, 0, 0], ["Pt", "2c", 0, 0.5, 0.25], ["Cu", "2b", 0, 0, 0.5], ["Au", "2d", 0, 0.5, 0.75]], "relaxed_in": "r²SCAN", "before_relaxation": {"source": "a calculated one from the Alexandria database", "space_group": "I-4m2", "cell": {"a": 3.966, "c": 7.734}, "sites": [["Ti", "2a", 0, 0, 0], ["Pt", "2c", 0, 0.5, 0.25], ["Cu", "2b", 0, 0, 0.5], ["Au", "2d", 0, 0.5, 0.75]]}}, "notes_on_the_results": {"notes": ["The values with spin–orbit coupling rest on a further run, with no atom moved. All the others leave it out. In our tests on six compounds, our DFT code and VASP differed by 0.01 eV per atom on average in the coupling's effect on the formation energy. The states vary steeply with energy near the Fermi level, so their average can be far from the density at that level itself.", "No lower state came from starting with parallel or opposed spins."]}, "run_times": {"relaxation_and_ground_state": ["The learned potential PET-MAD, first guess at the structure, which DFT may not use (4 atoms): 15 s on 4 vCPUs (AMD EPYC).", "Our DFT code, r²SCAN single point, 8 runs: from 6 s (4 atoms, 600 k-points, light settings) to 39 s (8 atoms, 300 k-points, spin-polarised, light settings) on 4 vCPUs, summing to 2.2 min.", "Our DFT code, r²SCAN relaxation (4 atoms, 600 k-points, 5 steps): 13 s on 4 vCPUs (AMD EPYC).", "Our DFT code, r²SCAN relaxation (4 atoms, 3,456 k-points, 6 steps): 15 s on 16 vCPUs (AMD EPYC).", "Our DFT code, r²SCAN single point with band energies (4 atoms, 800 k-points, bands at 301 k-points): 13 s on 4 vCPUs (AMD EPYC).", "Our DFT code, r²SCAN single point with density of states (4 atoms, 15×15×15 k-mesh): 32 s on 4 vCPUs (AMD EPYC).", "Our DFT code, r²SCAN+SOC single point with density of states (4 atoms, 15×15×15 k-mesh): 22 s on 16 vCPUs (AMD EPYC).", "Together these used 23 vCPU-minutes."]}}